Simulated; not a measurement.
{"formula": "Ca3Cu2V3O12", "space_group": "Fddd", "property": "relaxed structure and formation energy", "method": {"name": "r²SCAN+U (U = 1 eV on V)", "program": "dft", "known_error": "On oxides and halides with a U in our tests, it missed measured formation enthalpies by 0.03 eV per atom and volumes by 1% on average. Its competing phases and elements may have used any of our builds. Put on one zero, their energies agreed within 0.13 meV per atom in nine of ten, but about one magnetic run in fifty ended in another state."}, "notes": ["A learned potential took the relaxation's first steps, and DFT finished it. No distortion of lower symmetry was looked for, except any that an order of spins or orbitals brings, so the crystal may be unstable against one.", "The hull is built from a list of measured and predicted phases of these elements, in the same method. Most of those were relaxed by a learned potential and then loosely by DFT, which in a few left the potential's cell as it was.", "The energies of the metals with a U, and of O₂, F₂ and Cl₂, each have a shift that is fitted to measured formation enthalpies.", "The states at the Fermi level are averaged over about 0.1 eV.", "A label such as Ca1 counts that element's sites, in the structure's order.", "The formation energy is relative to fcc Ca, fcc Cu, V's fitted energy and O₂'s fitted energy.", "r²SCAN binds monovalent Cu in oxides too weakly against divalent Cu and the metal, by about 0.1 eV for each Cu atom in our test against measurement. So it makes Cu₂O unstable against CuO and Cu, though the real one is stable.", "r²SCAN+U can choose the wrong magnetic order, or give one to a crystal that really has none."], "caution": "Some of these results are doubtful; see the notes after them.", "values": {"formation_energy_eV_per_atom": -2.53, "energy_above_hull_meV_per_atom": 10, "band_gap_eV": 0.0, "states_at_fermi_level_per_eV_per_atom": 0.2, "unenhanced_sommerfeld_coefficient_mJ_per_K2_per_mol_of_atoms": 0.47, "density_g_per_cm3": 4.12, "volume_Å3_per_atom": 11.94, "magnetic_order": "ferromagnetic", "kind_of_order_is_decided_in_this_method": false, "net_moment_μB_per_formula_unit": 1.0, "dimensions_of_bonding": 3, "is_polar": false, "nearest_neighbours_Å": {"V–O": 1.71, "Cu–O": 2.04, "Ca–O": 2.4}, "neighbours": {"Ca1, Ca2 and Ca3": "8 O at 2.40 to 2.55 Å", "Cu1 and Cu2": "6 O at 2.04 to 2.23 Å [CuO₆ octahedron, angles 86 to 94°]", "V1 and V2": "4 O at 1.71 to 1.74 Å [VO₄ tetrahedron, angles 102 to 115°]", "O1, O2, O3, O4, O5 and O6": "1 V at 1.71 to 1.74 Å, 1 Cu at 2.04 to 2.23 Å and 2 Ca at 2.40 to 2.55 Å"}, "shortest_distances_of_other_pairs_Å": {"Ca–V": 3.09, "Cu–V": 3.39, "Ca–Cu": 3.44, "V–V": 3.74, "Ca–Ca": 3.76}, "lowest_mixture_of_other_formulas": [{"formula": "Ca2V2O7", "space_group": "P-1", "share_of_atoms": 0.825, "formation_energy_eV_per_atom": -2.925, "structure_is_from": "the Materials Project"}, {"formula": "CuO", "space_group": "C2/c", "share_of_atoms": 0.15, "formation_energy_eV_per_atom": -0.845, "structure_is_from": "the Materials Project"}, {"formula": "Cu", "share_of_atoms": 0.025}], "energy_above_that_mixture_meV_per_atom": 10}, "structure": {"origin_choice": 2, "cell": {"a": 12.437, "b": 17.416, "c": 17.641}, "sites": [["Ca", "8a", 0.125, 0.125, 0.125], ["Ca", "8b", 0.125, 0.125, 0.625], ["Ca", "32h", 0.0031, 0.0612, 0.3142], ["Cu", "16c", 0, 0, 0], ["Cu", "16d", 0.5, 0.5, 0.5], ["V", "16e", 0.3737, 0.125, 0.125], ["V", "32h", 0.0047, 0.3151, 0.0596], ["O", "32h", 0.0366, 0.3554, 0.3013], ["O", "32h", 0.039, 0.3011, 0.8534], ["O", "32h", 0.0537, 0.0615, 0.8975], ["O", "32h", 0.0576, 0.3426, 0.6916], ["O", "32h", 0.0855, 0.0488, 0.7385], ["O", "32h", 0.0986, 0.0075, 0.2059]], "relaxed_in": "r²SCAN+U (U = 1 eV on V)", "before_relaxation": {"source": "a calculated one from the Materials Project", "space_group": "Ia-3d", "cell": {"a": 12.564}, "sites": [["Ca", "24c", 0.125, 0, 0.25], ["Cu", "16a", 0, 0, 0], ["V", "24d", 0.375, 0, 0.25], ["O", "96h", 0.0362, 0.055, 0.6569]]}}, "notes_on_the_results": {"notes": ["The crystal's relaxation began in space group Ia-3d with 80 atoms in the primitive cell, and didn't keep that symmetry.", "Through its 8 O, each Ca shares edges with 4 Ca, 4 Cu and 2 V, and corners with 4 V. Through its 6 O, each Cu shares edges with 6 Ca, and corners with 6 V. Through its 4 O, each V shares edges with 2 Ca, and corners with 4 Ca and 4 Cu.", "No other structure of this formula was found to lie lower.", "The magnetic order is undecided, since the lowest states are too close to rank with confidence.", "Occupations of the d shells' natural orbitals, out of 1 for each spin, with U = 1 eV on V: V1, majority 0.36, 0.35, 0.34, 0.32, 0.30 and minority 0.35 × 2, 0.33, 0.29, 0.28; V2, majority 0.36, 0.35, 0.33, 0.32, 0.30 and minority 0.35 × 2, 0.33, 0.29 × 2.", "Any gap is under 0.05 eV. Its Fermi level lies about 0.3 eV below a gap of about 1.0 eV, with 4 holes between them for every 80 atoms.", "The crystal comes out as a metal with its U, which suits insulators: a U favours moments, and an order of charges or orbitals that would open a gap can be missed."]}, "run_times": {"relaxation_and_ground_state": ["The learned potential PET-OMat, first guess at the structure, which DFT may not use (80 atoms): 9 s on 4 vCPUs (AMD EPYC).", "r²SCAN+U single point, 32 runs: from 10 s (80 atoms, 3×3×3 k-mesh, spin-polarised, light settings) to 12 min (160 atoms, 16 k-points, spin-polarised, light settings) on 16 vCPUs, summing to 88 min.", "r²SCAN+U relaxation, 6 runs (spin-polarised): from 75 s (80 atoms, 4×4×4 k-mesh, 5 steps) to 30 min (160 atoms, 32 k-points, 10 steps) on 16 vCPUs (Intel Xeon), summing to 75 min.", "r²SCAN+U relaxation, 3 runs (160 atoms, 64 k-points, spin-polarised): from 20 min (4 steps) to 57 min (6 steps) on 32 vCPUs (Intel Xeon), summing to 1.8 h.", "r²SCAN+U single point, 3 runs (80 atoms, 3×3×3 k-mesh, spin-polarised, light settings): 2.1 to 5.7 min each on 16 vCPUs, summing to 10 min.", "r²SCAN+U relaxation (80 atoms, 4×4×4 k-mesh, spin-polarised, 2 steps): 22 min on 16 vCPUs (Intel Xeon).", "r²SCAN+U single point with band energies, 2 runs (80 atoms, 105 k-points, spin-polarised): 9.9 min (bands at 4 k-points) and 11 min (bands at 47 k-points) on 16 vCPUs (Intel Xeon).", "Together these used 115 vCPU-hours."]}}